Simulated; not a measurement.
{"formula": "Cr4MnAl", "space_group": "P4/mmm", "property": "magnetocrystalline anisotropy and orbital moments", "method": {"name": "r²SCAN with spin–orbit coupling, in the projected form, by second variation, summed by tetrahedra", "program": "dft", "known_error": "On 20 ferromagnetic metals in our tests, given their measured structures and orders, it had the measured easy direction for 16 and the anisotropy constant within a factor of two for 10, but another order can reverse its sign. r²SCAN has no unique form for spins that can tilt. On 60 random magnets with small cells, in the DFT code but with smearing, older PAW data and coarser k-meshes, the spin–orbit part in its multicollinear form, which we trust less, differed from the projected form's by a median of 21%, and had the other sign for 6. In the projected form, second variation came within 10% of self-consistent runs for 56 of the 58 of those that had both."}, "notes": ["The anisotropy field is 2K/M, the magnetic hardness is √(K/μ₀M²), and the bound on the energy product is for a coercivity as large as that field.", "The anisotropy is for 0 K, and includes the dipolar energy. We haven't tested the orbital moments against measurements.", "The remaining notes are on the crystal's structure and ground state.", "r²SCAN puts the magnetic metals Cr, Fe and Co too low in energy beside many of their compounds, so one that has been made can seem unstable, most of all where that element is among its competing phases.", "r²SCAN can give a metal moments that are too large, or that the real one lacks, and can choose the wrong order.", "r²SCAN's large moments on Cr made several metals' volumes over 5% too large in our tests."], "values": {"anisotropy_constant_MJ_per_m3": 0.34, "anisotropy_energy_meV_per_magnetic_atom": 0.035, "easy_axis": "c", "direction_is_clear_of_the_k_point_error": true, "anisotropy_field_T": 1.5, "magnetic_hardness_parameter": 1.16, "bound_on_the_energy_product_kJ_per_m3": 63, "spin_magnetisation_T": 0.56, "orbital_moments_μB": {"spins along c": {"Cr1": -0.009, "Cr2": -0.011, "Mn": 0.006}, "spins along a": {"Cr1": -0.008, "Cr2": -0.011, "Mn": 0.006}}}, "structure": {"cell": {"a": 2.997, "c": 9.068}, "sites": [["Cr", "2g", 0, 0, 0.3259], ["Cr", "2h", 0.5, 0.5, 0.1703], ["Mn", "1a", 0, 0, 0], ["Al", "1d", 0.5, 0.5, 0.5]], "relaxed_in": "r²SCAN", "starting_structure": "a calculated one from the Alexandria database"}, "ground_state": {"method": "r²SCAN", "program": "dft", "energy_above_hull_meV_per_atom": 64, "magnetic_order": "ferrimagnetic"}, "notes_on_the_results": {"notes": ["In the calculated order, spins are opposed in all of the Cr1–Cr2 pairs at 2.55 Å and in all of the Cr2–Mn pairs at 2.62 Å. An element's sites are numbered as they come in the structure. The real crystal's pattern can be another.", "Spin–orbit coupling is added to the collinear state by second variation. In r²SCAN the spin moments within atomic spheres are Cr1 2.63, Cr2 −2.52, Mn 3.66, Al −0.08 μB. The magnetic atoms are taken to be those of Cr1, Cr2 and Mn.", "The easy axis is c. Spins at right angles to it, along a, cost 0.0346 meV per magnetic atom more, so K = 0.340 MJ/m³, to within about 0.007 from the k-points and how they are summed.", "In meV per magnetic atom, the energy along a less that along c is made of +0.042 from spin–orbit coupling in second variation with smearing, +0.001 from removing the smearing and −0.009 from the dipolar fields between the atoms (without a sample's shape). Half the change in each element's spin–orbit energy is Cr +0.031, Mn +0.011, Al +0.000. That splits what two elements cause together equally between them, and would add up to the first part if second order were exact.", "Orbital moments are means over a site's atoms, projected on orthogonalised (Löwdin) atomic orbitals, in second variation, and positive where parallel to the atom's spin.", "The dipolar part is summed over the spin density of the run without spin–orbit coupling. It leaves out each atom's field on itself, taking an atom to be all the points that lie nearest to it. With touching spheres as the atoms, it would be −0.008 meV per magnetic atom, in place of −0.009.", "In its projected form, r²SCAN sees the spin density only along the direction that is being tested, so a tilt of the spins away from that direction has no exchange field.", "The finest k-mesh has 3,888 points. The directions' energies are summed on it by tetrahedra, which have no smearing but converge more slowly with the k-mesh. The density, the spin and orbital moments and the elements' shares have a Gaussian smearing of 0.1 eV. The PAW data and the cutoff, of 528 eV, are the defaults of the DFT code."]}, "run_times": {"this_property": ["r²SCAN single point (6 atoms, 486 k-points, spin-polarised): 12 s on 4 vCPUs (Intel Xeon).", "NumPy and SciPy, dipolar sum over the spin density: 3 s on 4 vCPUs (Intel Xeon).", "r²SCAN single point with force-theorem magnetic anisotropy, continued from the converged state (6 atoms, 486 k-points, 3,888-point k-mesh for the non-self-consistent bands, spin-polarised): 91 s on 4 vCPUs (Intel Xeon).", "Together these used 7.1 vCPU-minutes."]}}